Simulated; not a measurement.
{"formula": "Cs4NpF10", "space_group": "I4/m", "property": "orbital make-up of the electronic states", "method": {"name": "r²SCAN+U (U = 1 eV on Np), with Löwdin's projections of the states", "program": "dft", "known_error": "We haven't tested it with a U on an f shell, and without a U another choice of orbitals often changes a share by 10 to 60% of itself, and typically moves a centre by 0.1 eV, or by 0.3 for an early metal's d and 0.7 for a metal's p."}, "notes": ["The DFT code projects the states on free atoms' orbitals, made orthogonal by Löwdin's method, and our own script averages over energy, so counts and shares are approximate.", "A shell's centre is the mean energy of the middle 80% of its filled states, over all its element's atoms, and its marks are the means around their 10% and 90% points. Its count includes its share of the bonds, so a formally empty shell has one too.", "What a shell has below the lowest energy that is counted, as in the 2s bands of N, O and F, is left out, so its count can be short.", "Energies are from the valence-band top, and states are counted down to −12 eV, or −17 for Cs 5p. A shell may have gaps between its marks, so its centre is a mean and needn't be a level. Weight in a distant band can pull a mark far out, and the centre too.", "The U lowers the filled states of the shell that it acts on and raises the empty ones, so these figures depend on its size.", "In reality the 5f states of Np are much changed by spin–orbit coupling and by correlation, which are left out, so their figures are only a rough guide.", "The shares of the highest filled and the lowest empty state are means over any states that are degenerate with them. Those within 0.3 eV can differ, since a flatter band nearby can outweigh that state.", "The rest of the states lies in shells that aren't named, such as most elements' outer s, or in no orbital, as between the atoms. Most metals' empty p shells aren't projected on, so their neighbours' counts and shares take in part of that weight.", "The empty d shell of Cs isn't projected on, so the other atoms' shares take in part of that weight.", "The d shell of Np is wide enough to take in part of the neighbours' states, so its weight in the filled states can be too high.", "These states are calculated without spin–orbit coupling, which would split Cs 5p.", "The remaining notes are on the crystal's structure and ground state.", "The ground state's moments on neptunium are the spins alone, without the orbital moments that spin–orbit coupling brings. The real moments on neptunium, and their order, may be quite different, or they may vanish.", "r²SCAN+U can choose the wrong magnetic order, or give one to a crystal that really has none."], "caution": "The crystal's structure or ground state is in some doubt; see the notes after the results.", "structure": {"cell": {"a": 10.209, "c": 6.766}, "sites": [["Cs", "8h", 0.1952, 0.4068, 0], ["Np", "2a", 0, 0, 0], ["F", "4d", 0, 0.5, 0.25], ["F", "16i", 0.0824, 0.1484, 0.1811]], "relaxed_in": "r²SCAN+U (U = 1 eV on Np)", "starting_structure": "a calculated one from the Alexandria database"}, "values": {"filled_shells": {"Cs 5p": {"electrons_per_atom": 5.9, "centre_eV": -5.39, "lower_mark_eV": -5.7, "upper_mark_eV": -4.2}, "Np 6d": {"electrons_per_atom": 1.3, "centre_eV": -4.7, "lower_mark_eV": -5.6, "upper_mark_eV": -4.3}, "Np 5f": {"electrons_per_atom": 3.2, "centre_eV": -3.11, "lower_mark_eV": -4.4, "upper_mark_eV": -1.1}, "F 2p": {"electrons_per_atom": 5.5, "centre_eV": -2.73, "lower_mark_eV": -4.9, "upper_mark_eV": -0.1}}, "shares_within_0.3_eV_of_the_valence_band_top_percent": {"F 2p": 93, "the rest": 7}, "shares_within_0.3_eV_of_the_conduction_band_bottom_percent": {"Np 5f": 79, "F 2p": 19, "the rest": 2}, "shares_of_the_highest_filled_state_percent": {"F 2p": 97, "the rest": 3}, "shares_of_the_lowest_empty_state_percent": {"Np 5f": 72, "F 2p": 25, "the rest": 3}, "other_spins_edge_below_the_valence_band_top_eV": 0.03, "other_spins_edge_above_the_conduction_band_bottom_eV": 0.85, "top_and_bottom_have_opposite_spins": false}, "ground_state": {"method": "r²SCAN+U", "program": "dft", "energy_above_hull_meV_per_atom": 0, "magnetic_order": "ferromagnetic", "kind_of_order_is_decided_in_this_method": false}, "notes_on_the_results": {"notes": ["The highest energy at which Cs 5p holds most of the states is −5.17 eV, and the next band begins 0.30 eV above that.", "The remaining notes are on the crystal's structure and ground state.", "The magnetic order is undecided, since the lowest states are too close to rank with confidence.", "The electrons with a U may settle in several states, and this is the lowest that a search found in this cell."]}, "run_times": {"this_property": ["r²SCAN+U single point with density of states (15 atoms, 5×5×5 k-mesh, 10×10×10 k-mesh for the density of states, spin-polarised): 70 s on 16 vCPUs (Intel Xeon)."]}}